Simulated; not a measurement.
{"formula": "K2NpS4", "space_group": "I4/mmm", "property": "band gap", "method": {"name": "HSE06, without phonons or spin–orbit coupling", "program": "dft", "known_error": "We have no test on such magnets, and in our tests on four magnetic dioxides of actinides HSE06 missed the measured gap by 0.3 eV on average."}, "notes": ["Whether the gap is direct is judged in the zone of the magnetic cell, which is twice as large as the crystal's primitive cell and folds its bands.", "HSE06 with spin–orbit coupling isn't set up here for magnets.", "Spin–orbit coupling, which is left out, splits a partly filled f shell, and may change this gap markedly.", "The remaining notes are on the crystal's structure and ground state.", "A partly filled 5f shell has several states in r²SCAN, and a calculation can end in one that is up to 0.1 eV per atom above the lowest, with another gap and another ranking of the magnetic orders.", "The ground state's moments on neptunium are the spins alone, without the orbital moments that spin–orbit coupling brings. The real moments on neptunium, and their order, may be quite different, or they may vanish.", "r²SCAN puts the filled 5f levels of neptunium too high and the empty ones too low, so the real gap may be much wider than r²SCAN's.", "The ground state's two gaps alone don't show whether spin–orbit coupling has inverted the bands.", "r²SCAN+rVV10 can choose the wrong magnetic order, or give one to a crystal that really has none."], "values": {"band_gap_eV": 0.96, "gap_type": "indirect", "least_direct_gap_eV": 1.04, "band_gap_with_spin_orbit_eV": null}, "structure": {"cell": {"a": 5.104, "c": 15.663}, "sites": [["K", "4e", 0, 0, 0.3576], ["Np", "2a", 0, 0, 0], ["S", "4c", 0, 0.5, 0], ["S", "4e", 0, 0, 0.1552]], "relaxed_in": "r²SCAN+rVV10", "starting_structure": "a calculated one from the Alexandria database"}, "ground_state": {"method": "r²SCAN+rVV10", "program": "dft", "energy_above_hull_meV_per_atom": 169, "band_gap_eV": 0.38, "band_gap_with_spin_orbit_eV": 0.06, "magnetic_order": "antiferromagnetic"}, "run_times": {"this_property": ["HSE06 single point with band energies (14 atoms, 3×3×3 k-mesh, bands at 6 k-points, spin-polarised): 11 min on 16 vCPUs (Intel Xeon).", "PBEsol+U single point, 4 runs (14 atoms, 6 k-points, spin-polarised): 8 to 14 s each on 4 vCPUs (Intel Xeon), summing to 47 s.", "PBEsol+U search for the lowest filling of the orbitals (14 atoms, 6 k-points, spin-polarised, light settings): 89 s on 4 vCPUs (Intel Xeon).", "HSE06 single point (14 atoms, 3×3×3 k-mesh, spin-polarised): 5.3 min on 16 vCPUs (Intel Xeon).", "Together these used 4.5 vCPU-hours."]}}